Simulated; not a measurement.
{"formula": "Y2CuAu3Ga4", "space_group": "P-4m2", "property": "electric field gradients and quadrupole couplings", "method": {"name": "r²SCAN", "program": "dft", "known_error": "These runs use's own PAW data, which differ from the ground state's."}, "notes": ["The gradients are for atoms at rest. Vzz is the tensor's principal value of largest size. A coupling is the size of eQVzz/h, for the isotope's tabulated quadrupole moment Q (Stone, IAEA, INDC(NDS)-0833, 2021). A site's number counts its element's sites in the structure's order.", "Spin–orbit coupling is left out, which can move the gradients at and beside Au. In our tests it moved some heavy elements' by next to nothing, and Bi's in Bi₂Se₃ by over half."], "caution": "Some of these results are doubtful; see the notes after them.", "values": {"sites": {"Y": {"Vzz_1e21_V_per_m2": 3.63, "asymmetry": 0.09}, "Cu": {"Vzz_1e21_V_per_m2": -0.45, "asymmetry": 0.0, "isotope": "63Cu", "quadrupole_coupling_size_MHz": 2.37, "highest_NQR_line_MHz": 1.19}, "Au1": {"Vzz_1e21_V_per_m2": -5.84, "asymmetry": 0.0, "Vzz_axis": "along c", "isotope": "197Au", "quadrupole_coupling_size_MHz": 77.3, "highest_NQR_line_MHz": 38.6}, "Au2": {"Vzz_1e21_V_per_m2": 0.65, "asymmetry": 0.6, "Vzz_axis": "at right angles to c", "isotope": "197Au", "quadrupole_coupling_size_MHz": 8.64, "highest_NQR_line_MHz": 4.57}, "Ga1": {"Vzz_1e21_V_per_m2": -2.68, "asymmetry": 0.0, "isotope": "69Ga", "quadrupole_coupling_size_MHz": 11.1, "highest_NQR_line_MHz": 5.54}, "Ga2": {"Vzz_1e21_V_per_m2": -2.87, "asymmetry": 0.0, "isotope": "69Ga", "quadrupole_coupling_size_MHz": 11.9, "highest_NQR_line_MHz": 5.93}, "Ga3": {"Vzz_1e21_V_per_m2": -0.94, "asymmetry": 0.41, "isotope": "69Ga", "quadrupole_coupling_size_MHz": 3.91, "highest_NQR_line_MHz": 2.01}}}, "structure": {"cell": {"a": 4.205, "c": 10.715}, "sites": [["Y", "2g", 0, 0.5, 0.2408], ["Cu", "1a", 0, 0, 0], ["Au", "1b", 0.5, 0.5, 0], ["Au", "2g", 0, 0.5, 0.6403], ["Ga", "1c", 0.5, 0.5, 0.5], ["Ga", "1d", 0, 0, 0.5], ["Ga", "2g", 0, 0.5, 0.8716]], "relaxed_in": "r²SCAN", "starting_structure": "a calculated one from the Alexandria database"}, "ground_state": {"method": "r²SCAN", "program": "dft", "energy_above_hull_meV_per_atom": 11, "magnetic_order": "none"}, "notes_on_the_results": {"notes": ["At Au1, a coarser mesh of k-points changes the gradient by 5%.", "At Au2, a coarser mesh of k-points changes the gradient by 23%.", "By Löwdin's projections in the DFT code, Au1's d orbitals hold 9.56 electrons, and dxy + dx²−y² − (dxz + dyz)/2 − dz² is +0.02, with z along the axis of Vzz; Au2's d orbitals hold 9.53 electrons, and dxy + dx²−y² − (dxz + dyz)/2 − dz² is 0.00, with z along the axis of Vzz. These counts move charge from anions to cations, so they compare only between sites with like neighbours, and to about 0.03 electron. A positive imbalance makes Vzz more positive, but uneven p orbitals, which aren't counted, often outweigh it.", "The gradient at Au1 and Au2 is less sure than the known error says. Those of linear gold(I) were 11 to 38% too small, and those of square-planar gold(III) up to 1.9 mm/s off, most of all where the measured one is near zero.", "At Y, Cu, Ga1, Ga2 and Ga3, a coarser mesh of k-points may change the gradient by up to a quarter, or by 0.04 × 10²¹ V/m² where it is small."]}, "run_times": {"this_property": ["r²SCAN single point with electric field gradients (10 atoms, 2,000 k-points): 1.7 min on 4 vCPUs (Intel Xeon).", "r²SCAN single point with electric field gradients on a coarser k-mesh as a check (10 atoms, 968 k-points): 68 s on 4 vCPUs (Intel Xeon).", "r²SCAN single point (10 atoms, 432 k-points): 44 s on 4 vCPUs (AMD EPYC).", "Together these used 14 vCPU-minutes."]}}